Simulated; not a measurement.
{"material": "amorphous SiO₂/largely crystalline HfO₂ with an oxide layer of 50% Sr and 50% Y", "family": "dipole layers between amorphous silica and largely crystalline hafnia", "design": {"dopant": "Sr", "codopant": "Y", "share": 50}, "added_cations_1e14_per_cm2": {"Sr": 3.63, "Y": 3.63}, "method": "Learned potentials made this structure. NEP89 quenched the two films, and PET-MAD relaxed them, and then, with every mass set to 25 u, melted the middle of the stack at 5000 K, held it at 3200 K for 4.5 ps, cooled it to 1400 K in 9 ps and then to 100 K, and relaxed it. r²SCAN at 500 eV (PAW, Γ point, dipole correction) then relaxed it for up to 12 steps, towards 0.12 eV/Å. Atoms tagged 0 stayed where the potentials put them, and those tagged 2 moved as one body. The undoped stacks' and crystalline oxides' values were calculated beforehand in the DFT code, with the same PAW files. A threshold shift is the vacuum step of a blank, which is the same stack with a layer of HfO₂, less this stack's.", "check_against_measurements": "This method missed its check: for six elements, differences between mean shifts were 0.32 V off, where 0.25 was allowed and predicting no change gives 0.44. That supports a large change's direction, and not its size. The other quantities are unchecked. Measured with Sr alone, in other stacks: the most negative of five caps of unknown dose (Kirsch et al., Applied Physics Letters, 2008), whose shifts were 0.25 to 0.6 V in size (Sivasubramani et al., VLSI Symposium 2007). Measured with Y alone, in other stacks: −0.14 V for 0.1 nm of its oxide, and −0.22 V for 0.7 nm (Zheng et al., IEEE Transactions on Electron Devices, 2022).", "limits": "There is no silicon channel, gate metal or fixed charge, and the layer was put at the interface by hand. The potentials have no explicit long-range electrostatics. PET-MAD's energies favour large dipoles more than r²SCAN's do, so it probably exaggerates differences between layers. The slab's free faces can set its gap. The melt's height is fixed by an assumed volume for each oxide, which the added thickness mostly repeats.", "note": "This is one small glass. Its step scatters from glass to glass by 0.6 to 1.2 V, depending on the layer, so only the mean of many is a prediction. A state's shares are as the DFT code divides it among the atoms, and another division would give other shares.", "zero_of_the_shifts": "The blank only adds HfO₂ to HfO₂, which should shift nothing, yet its vacuum step lies 0.26 ± 0.05 V from that of the stack with no layer, for an unknown cause. So the zero of these shifts is unsure by about that much, and those from the blank were mostly more negative than the measured ones.", "threshold_shift_of_all_cells_V": {"mean": -0.611, "standard_error": 0.078, "cells": 128, "mean_from_the_stack_with_no_layer": -0.346}, "r2SCAN": {"vacuum_step_hafnia_less_silica_eV": -1.402, "slab_gap_eV": 3.896, "highest_filled_state_shares": {"O": 0.92, "Si": 0.0, "Hf": 0.03, "Sr": 0.01, "Y": 0.04}, "lowest_empty_state_shares": {"O": 0.4, "Si": 0.0, "Hf": 0.59, "Sr": 0.0, "Y": 0.0}, "threshold_shift_V": -0.157, "largest_force_left_eV_per_angstrom": 0.198, "dopants": {"Sr": {"effective_coordination_number": 5.15, "oxygen_bond_angstrom": 2.539, "share_of_its_oxygens_on_Si": 0.52, "share_of_its_oxygens_on_Hf": 0.52}, "Y": {"effective_coordination_number": 5.61, "oxygen_bond_angstrom": 2.271, "share_of_its_oxygens_on_Si": 0.45, "share_of_its_oxygens_on_Hf": 0.55}}, "Si_O_Si_bridges": 41, "oxygens_on_one_Si": 14, "O_O_bonds": 0}, "structure_from_the_learned_potentials": {"cell_angstrom": [10.5, 10.5, 29.0], "elements": "O O Si O O O O Si Si O O Si O O O Si O O Si Si Si O O Si O O O Si O O Si Si O O O O O Si Si O O O Si Si O O Si O O Si O O O O O O O O O Si O Si Si O O O O Si Si O O Si O Hf O Hf O Hf Hf O O Hf Hf O O O O Hf O O O O O O O Hf O Hf O Hf O Hf O O Hf O O Hf O O O Hf O Hf O O O O O Hf O O O Hf O O O O Hf Hf O Hf Hf Hf O O O Hf O O O O O Hf O Sr Y O O O Sr Sr O O Y Y O O Sr O O Y", "tags": "011101000101001110010010000011001100010010101110111010100001101011110111112211121121222211222112111112122111222222221111121112121221121222211222111111111111111111", "positions_angstrom": [[2.293, 9.936, 7.192], [7.876, 0.426, 9.864], [3.96, 6.332, 11.503], [2.856, 5.771, 10.433], [10.026, 10.475, 7.397], [9.754, 4.35, 11.178], [7.614, 9.796, 6.089], [3.198, 8.731, 6.598], [0.568, 2.601, 8.665], [7.295, 7.905, 12.723], [9.346, 1.275, 5.3], [8.34, 7.734, 11.539], [1.461, 1.271, 8.673], [9.196, 4.045, 5.432], [2.491, 2.684, 16.389], [6.649, 6.004, 9.742], [9.394, 6.641, 12.161], [6.15, 9.936, 8.244], [1.002, 10.329, 8.092], [9.096, 4.466, 16.843], [3.392, 6.002, 7.474], [3.493, 7.612, 7.751], [7.336, 4.591, 12.5], [0.441, 7.893, 5.798], [5.853, 1.203, 6.282], [0.282, 7.858, 7.439], [1.754, 5.787, 7.541], [6.083, 5.442, 6.74], [7.677, 7.186, 10.159], [5.305, 0.304, 10.714], [0.398, 6.431, 8.25], [9.341, 2.633, 6.221], [7.4, 4.568, 9.925], [3.646, 3.116, 10.67], [2.081, 8.043, 5.526], [0.166, 2.857, 7.123], [4.703, 9.292, 6.116], [3.005, 4.261, 9.765], [6.062, 10.117, 6.628], [10.09, 9.16, 5.216], [1.074, 1.271, 14.882], [6.029, 2.026, 8.743], [2.322, 5.116, 13.398], [9.2, 10.286, 5.992], [0.94, 9.565, 9.577], [1.48, 3.751, 9.334], [0.235, 9.675, 11.106], [9.614, 5.577, 7.654], [10.23, 0.741, 11.232], [2.306, 2.319, 14.738], [9.666, 2.379, 9.402], [6.267, 6.156, 8.183], [3.773, 5.104, 12.641], [4.55, 5.86, 6.273], [1.304, 9.364, 12.247], [10.116, 6.56, 5.286], [7.469, 5.895, 5.966], [5.995, 3.833, 6.744], [8.076, 2.392, 7.201], [6.285, 0.542, 9.47], [3.772, 7.699, 12.289], [9.087, 5.544, 6.077], [8.957, 1.43, 10.494], [3.85, 4.76, 8.444], [9.321, 8.918, 11.105], [1.184, 5.689, 12.411], [5.391, 6.122, 10.761], [10.486, 5.773, 11.335], [6.465, 2.39, 7.226], [8.065, 2.41, 11.439], [0.303, 6.453, 9.87], [8.158, 4.028, 11.266], [6.38, 4.58, 20.039], [8.147, 8.628, 19.674], [4.712, 0.589, 21.774], [8.204, 1.85, 23.353], [9.403, 5.948, 17.586], [1.195, 6.419, 19.679], [2.555, 3.541, 18.527], [6.45, 3.002, 23.782], [4.441, 4.716, 17.95], [6.209, 8.707, 16.786], [9.95, 4.436, 22.251], [10.234, 10.316, 17.51], [4.712, 5.838, 21.769], [9.957, 0.56, 23.727], [1.201, 0.594, 21.77], [4.706, 7.098, 23.35], [9.582, 7.17, 19.811], [8.081, 8.665, 17.655], [9.96, 8.251, 23.78], [8.208, 8.566, 21.967], [4.709, 8.565, 21.962], [3.553, 8.937, 15.629], [6.799, 7.044, 19.529], [4.705, 1.851, 23.353], [6.503, 9.685, 20.189], [4.822, 6.09, 19.512], [1.611, 7.624, 16.619], [5.932, 3.191, 18.176], [3.047, 10.015, 20.099], [1.202, 1.851, 23.352], [1.141, 1.961, 18.885], [1.201, 3.318, 21.96], [1.203, 7.102, 23.347], [2.274, 0.029, 17.535], [1.103, 8.417, 18.843], [0.636, 1.434, 16.832], [6.461, 0.56, 23.725], [4.704, 3.312, 21.958], [2.954, 5.809, 23.712], [9.957, 9.688, 22.254], [8.2, 5.844, 21.77], [2.953, 4.432, 22.248], [8.202, 3.317, 21.962], [1.196, 5.842, 21.767], [6.59, 1.681, 19.304], [3.046, 4.564, 20.172], [5.654, 4.816, 14.714], [10.18, 8.18, 17.037], [3.093, 7.156, 19.566], [2.954, 8.248, 23.778], [4.105, 2.132, 18.776], [4.962, 0.498, 19.661], [9.821, 4.431, 20.165], [6.455, 5.809, 23.726], [10.159, 8.365, 15.161], [6.454, 8.25, 23.784], [3.0, 8.568, 17.701], [6.46, 9.684, 22.256], [8.212, 0.593, 21.772], [1.188, 10.416, 19.425], [8.295, 5.531, 19.493], [6.453, 4.435, 22.253], [9.997, 3.093, 17.004], [9.952, 3.002, 23.78], [2.954, 0.559, 23.72], [8.206, 7.098, 23.354], [2.953, 3.0, 23.778], [6.078, 10.156, 15.528], [9.774, 9.965, 20.137], [1.206, 8.568, 21.956], [9.951, 5.81, 23.722], [2.957, 9.684, 22.253], [7.839, 4.092, 17.936], [8.925, 2.029, 19.752], [4.414, 5.966, 15.86], [4.773, 7.32, 17.685], [2.495, 6.129, 14.626], [4.877, 9.883, 17.97], [5.418, 9.12, 13.376], [2.99, 0.809, 10.8], [5.719, 2.39, 16.489], [8.747, 4.777, 15.342], [7.436, 5.961, 14.159], [4.325, 0.8, 16.257], [3.654, 1.612, 14.191], [1.958, 3.614, 13.85], [5.339, 3.229, 12.935], [1.438, 5.147, 18.231], [6.13, 7.366, 15.349], [1.743, 8.267, 14.372]]}, "structure_after_r2SCAN": {"cell_angstrom": [10.5, 10.5, 29.0], "elements": "O O Si O O O O Si Si O O Si O O O Si O O Si Si Si O O Si O O O Si O O Si Si O O O O O Si Si O O O Si Si O O Si O O Si O O O O O O O O O Si O Si Si O O O O Si Si O O Si O Hf O Hf O Hf Hf O O Hf Hf O O O O Hf O O O O O O O Hf O Hf O Hf O Hf O O Hf O O Hf O O O Hf O Hf O O O O O Hf O O O Hf O O O O Hf Hf O Hf Hf Hf O O O Hf O O O O O Hf O Sr Y O O O Sr Sr O O Y Y O O Sr O O Y", "tags": "011101000101001110010010000011001100010010101110111010100001101011110111112211121121222211222112111112122111222222221111121112121221121222211222111111111111111111", "positions_angstrom": [[2.293, 9.936, 7.192], [7.843, 0.483, 9.919], [4.003, 6.314, 11.502], [2.874, 5.748, 10.467], [10.026, 10.475, 7.397], [9.824, 4.418, 11.289], [7.614, 9.796, 6.089], [3.198, 8.731, 6.598], [0.568, 2.601, 8.665], [7.272, 8.175, 12.468], [9.346, 1.275, 5.3], [8.321, 7.887, 11.331], [1.461, 1.271, 8.673], [9.196, 4.045, 5.432], [2.318, 2.833, 15.799], [6.685, 6.044, 9.721], [9.26, 6.732, 12.036], [6.15, 9.936, 8.244], [1.002, 10.329, 8.092], [9.105, 4.802, 16.418], [3.392, 6.002, 7.474], [3.493, 7.612, 7.751], [7.335, 4.706, 12.498], [0.441, 7.893, 5.798], [5.853, 1.203, 6.282], [0.282, 7.858, 7.439], [1.754, 5.787, 7.541], [6.083, 5.442, 6.74], [7.657, 7.309, 9.98], [5.266, 0.276, 10.689], [0.398, 6.431, 8.25], [9.341, 2.633, 6.221], [7.517, 4.664, 9.942], [3.697, 3.162, 10.656], [2.081, 8.043, 5.526], [0.166, 2.857, 7.123], [4.703, 9.292, 6.116], [3.014, 4.258, 9.756], [6.062, 10.117, 6.628], [10.09, 9.16, 5.216], [0.744, 1.468, 14.39], [6.029, 2.026, 8.743], [2.235, 5.217, 13.268], [9.2, 10.286, 5.992], [1.0, 9.555, 9.537], [1.488, 3.749, 9.336], [0.275, 9.747, 11.012], [9.614, 5.577, 7.654], [10.243, 0.791, 11.188], [2.029, 2.423, 14.185], [9.654, 2.439, 9.401], [6.267, 6.156, 8.183], [3.803, 5.153, 12.721], [4.55, 5.86, 6.273], [1.342, 9.459, 12.152], [10.116, 6.56, 5.286], [7.469, 5.895, 5.966], [5.995, 3.833, 6.744], [8.076, 2.392, 7.201], [6.264, 0.548, 9.464], [3.736, 7.675, 12.284], [9.087, 5.544, 6.077], [8.948, 1.496, 10.499], [3.85, 4.76, 8.444], [9.398, 8.962, 10.904], [1.173, 6.09, 12.379], [5.437, 6.16, 10.764], [10.451, 5.893, 11.327], [6.465, 2.39, 7.226], [8.117, 2.488, 11.483], [0.299, 6.494, 9.852], [8.208, 4.109, 11.315], [6.255, 4.938, 19.504], [8.011, 9.02, 19.153], [4.588, 0.982, 21.232], [8.08, 2.244, 22.811], [9.323, 6.314, 17.16], [0.934, 6.704, 19.114], [2.445, 3.846, 17.988], [6.326, 3.395, 23.24], [4.308, 5.017, 17.39], [6.059, 9.074, 16.291], [9.826, 4.829, 21.708], [10.067, 10.596, 17.005], [4.587, 6.232, 21.226], [9.833, 0.953, 23.185], [1.077, 0.987, 21.227], [4.582, 7.491, 22.808], [9.408, 7.558, 19.31], [7.924, 9.001, 17.139], [9.836, 8.644, 23.238], [8.083, 8.96, 21.425], [4.585, 8.958, 21.419], [3.493, 9.058, 15.259], [6.665, 7.428, 19.059], [4.581, 2.244, 22.811], [6.396, 10.13, 19.647], [4.684, 6.372, 18.997], [1.439, 7.925, 16.227], [5.805, 3.536, 17.319], [2.947, 10.36, 19.564], [1.078, 2.244, 22.81], [1.064, 2.256, 18.376], [1.077, 3.711, 21.418], [1.079, 7.495, 22.805], [2.109, 0.271, 17.029], [0.953, 8.734, 18.415], [0.467, 1.699, 16.354], [6.337, 0.954, 23.182], [4.58, 3.706, 21.416], [2.829, 6.202, 23.17], [9.833, 10.081, 21.711], [8.076, 6.237, 21.228], [2.828, 4.825, 21.706], [8.077, 3.71, 21.42], [1.072, 6.235, 21.225], [6.476, 2.075, 18.537], [2.977, 4.799, 19.632], [5.967, 5.082, 14.878], [10.007, 8.478, 16.556], [2.904, 7.375, 19.025], [2.83, 8.642, 23.236], [4.014, 2.437, 18.052], [4.867, 0.911, 19.096], [9.735, 4.883, 19.623], [6.331, 6.202, 23.184], [9.963, 8.421, 14.68], [6.33, 8.644, 23.241], [2.87, 8.817, 17.316], [6.336, 10.077, 21.714], [8.088, 0.986, 21.229], [1.064, 10.73, 18.934], [8.109, 5.915, 18.987], [6.329, 4.829, 21.71], [9.854, 3.36, 16.67], [9.828, 3.396, 23.238], [2.83, 0.952, 23.178], [8.082, 7.492, 22.812], [2.829, 3.393, 23.236], [5.874, 10.5, 15.022], [9.633, 10.347, 19.613], [1.082, 8.961, 21.414], [9.827, 6.203, 23.18], [2.833, 10.077, 21.711], [7.721, 4.485, 17.368], [8.77, 2.425, 19.169], [4.429, 6.349, 15.418], [4.696, 7.621, 17.257], [2.36, 6.071, 14.603], [4.716, 10.194, 17.497], [5.349, 9.378, 12.915], [2.962, 0.99, 10.968], [5.471, 2.581, 15.725], [9.025, 5.107, 14.887], [7.571, 6.323, 13.932], [4.008, 0.981, 15.778], [3.342, 1.66, 13.62], [1.666, 3.722, 13.314], [5.549, 3.306, 13.32], [1.297, 5.404, 17.698], [6.097, 7.736, 14.886], [1.656, 8.22, 14.022]]}, "run_times": ["melt and quench of 2 cells with the learned potential PET-MAD, 64 runs (162 atoms): 1,998 to 7,492 s each on 4 vCPUs (AMD EPYC, Intel Xeon).", "r²SCAN relaxation, 128 runs (162 atoms): 122 to 1,138 s each on 16 vCPUs (AMD EPYC, Intel Xeon).", "HSE06 single point, 4 runs (162 atoms): 464 to 1,174 s each on 16 vCPUs (AMD EPYC, Intel Xeon)."]}